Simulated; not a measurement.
{"formula": "Ra3EuNb2O9", "space_group": "P-3m1", "property": "relaxed structure and formation energy", "method": {"name": "r²SCAN", "program": "dft", "known_error": "On oxides and halides in our tests, it missed measured formation enthalpies by 0.07 eV per atom and volumes by 1% on average."}, "notes": ["DFT took every step of the relaxation. No distortion of lower symmetry was looked for, except any that an order of spins or orbitals brings, so the crystal may be unstable against one.", "The values with spin–orbit coupling rest on a further run, with no atom moved and the spins started along c. All the others leave it out.", "The hull is built from a list of measured and predicted phases of these elements, in the same method. Most of those were relaxed by a learned potential and then loosely by DFT, which in a few left the potential's cell as it was.", "In our tests the cohesive energies of 22 transition metals missed by 0.4 eV per atom on average, and a compound carries its elements' errors in proportion.", "A label such as Ra1 counts that element's sites, in the structure's order.", "The formation energy is relative to bcc Ra, distorted bcc Eu (antiferromagnetic in r²SCAN), bcc Nb and O₂ molecules.", "Our list of phases has no other structure of this formula, so none was compared.", "Nearly all the compounds of Ra from which the hull is built are copies of like elements' compounds, so a missing competing phase is likelier than usual.", "r²SCAN can make the volume of a compound of divalent Eu 5% too small.", "Radium has no stable isotope, so this crystal is radioactive.", "r²SCAN can choose the wrong magnetic order in a metal."], "caution": "Some of these results are doubtful; see the notes after them.", "structure": {"cell": {"a": 6.037, "c": 7.476}, "sites": [["Ra", "1a", 0, 0, 0], ["Ra", "2d", "1/3", "2/3", 0.3238], ["Eu", "1b", 0, 0, 0.5], ["Nb", "2d", "1/3", "2/3", 0.8351], ["O", "3e", 0.5, 0, 0], ["O", "6i", 0.1798, 0.8202, 0.6916]], "relaxed_in": "r²SCAN", "before_relaxation": {"source": "a guess, made by putting other elements into another crystal's structure, with its cell estimated from like compounds, by learned potentials and a fit to DFT's volumes", "space_group": "P-3m1", "cell": {"a": 6.035, "c": 7.491}, "sites": [["Ra", "1a", 0, 0, 0], ["Ra", "2d", "1/3", "2/3", 0.3203], ["Eu", "1b", 0, 0, 0.5], ["Nb", "2d", "1/3", "2/3", 0.8353], ["O", "3e", 0.5, 0, 0], ["O", "6i", 0.1764, 0.8236, 0.6896]]}}, "values": {"formation_energy_eV_per_atom": -3.137, "energy_above_hull_meV_per_atom": 0, "cohesive_energy_eV_per_atom": 6.14, "band_gap_eV": 0.0, "states_at_fermi_level_per_eV_per_atom": null, "unenhanced_sommerfeld_coefficient_mJ_per_K2_per_mol_of_atoms": null, "density_g_per_cm3": 8.16, "volume_Å3_per_atom": 15.73, "magnetic_order": "ferromagnetic", "kind_of_order_is_decided_in_this_method": true, "net_moment_μB_per_formula_unit": 7.0, "formation_energy_with_spin_orbit_eV_per_atom": -3.138, "band_gap_with_spin_orbit_eV": 0.0, "states_at_fermi_level_with_spin_orbit_per_eV_per_atom": null, "dimensions_of_bonding": 3, "is_polar": false, "nearest_neighbours_Å": {"Nb–O": 1.93, "Eu–O": 2.36, "Ra–O": 2.97}, "neighbours": {"Ra1": "12 O (6 at 2.97 and 6 at 3.02 Å) [RaO₁₂ cuboctahedron]", "Ra2": "12 O (3 at 2.98, 6 at 3.02 and 3 at 3.18 Å) [RaO₁₂ cuboctahedron]", "Eu": "6 O at 2.36 Å [EuO₆ octahedron]", "Nb": "6 O (3 at 1.93 and 3 at 2.13 Å) [NbO₆ octahedron, uneven bonds]", "O1": "2 Nb at 2.13 Å (180° apart) and 4 Ra (2 at 2.98 and 2 at 3.02 Å)", "O2": "1 Nb at 1.93 Å, 1 Eu at 2.36 Å and 4 Ra (1 at 2.97, 2 at 3.02 and 1 at 3.18 Å)"}, "shortest_distances_of_other_pairs_Å": {"Ra–Nb": 3.65, "Ra–Eu": 3.73}, "lowest_mixture_of_other_formulas": [{"formula": "Ra4Nb2O9", "space_group": "P6_3/m", "share_of_atoms": 0.667, "formation_energy_eV_per_atom": -3.05, "structure_is_by_analogy": true}, {"formula": "Eu3NbO6", "space_group": "P2_1/c", "share_of_atoms": 0.222, "formation_energy_eV_per_atom": -3.247, "structure_is_from": "the Materials Project"}, {"formula": "RaNbO3", "space_group": "Pm-3m", "share_of_atoms": 0.111, "formation_energy_eV_per_atom": -3.014, "structure_is_by_analogy": true}], "energy_above_that_mixture_meV_per_atom": -47}, "notes_on_the_results": {"notes": ["Through its 12 O, Ra1 shares faces with 6 Ra, 2 Eu and 6 Nb, and corners with 12 Ra. Through its 12 O, Ra2 shares faces with 6 Ra, 3 Eu and 5 Nb, and corners with 12 Ra. Through its 6 O, Eu shares faces with 8 Ra, and corners with 6 Nb. Through its 6 O, Nb shares faces with 8 Ra, and corners with 3 Eu and 3 Nb (Nb–O–Nb 180°).", "The relaxed crystal is itself among the listed phases, one built by analogy with a form of Ba₃CaNb₂O₉.", "It has no gap, as the valence and conduction bands overlap, by at least 0.03 eV. r²SCAN puts europium's filled 4f states too high, which often closes a gap, and then makes its magnetic order unreliable. In that functional the crystal's electrons nearly fill whole bands, so the real one may well be a semiconductor.", "With spin–orbit coupling it has no gap, as the valence and conduction bands, of both spins together, touch. Without it there is none, as they overlap by at least 0.03 eV.", "No value is given for the states at the Fermi level or the Sommerfeld coefficient, since the states vary too steeply with energy there for an average to describe them."]}, "run_times": {"relaxation_and_ground_state": ["r²SCAN single point, 5 runs (15 atoms, spin-polarised): from 66 s (36 k-points) to 3.2 min (144 k-points, light settings) on 4 vCPUs (Intel Xeon), summing to 8.9 min.", "r²SCAN single point, 17 runs (spin-polarised): from 27 s (15 atoms, 100 k-points, light settings) to 17 min (60 atoms, 128 k-points) on 16 vCPUs, summing to 55 min.", "r²SCAN relaxation (15 atoms, 144 k-points, spin-polarised, 8 steps): 72 s on 16 vCPUs (AMD EPYC).", "r²SCAN single point with band energies, 5 runs (15 atoms, 8×8×8 k-mesh, spin-polarised): from 74 s (bands at 39 k-points) to 3.4 min (bands at 396 k-points) on 16 vCPUs (Intel Xeon), summing to 10 min.", "r²SCAN single point with density of states (15 atoms, 100 k-points, 800-point k-mesh for the density of states, spin-polarised): 60 s on 16 vCPUs (Intel Xeon).", "r²SCAN+SOC single point with density of states (15 atoms, 100 k-points, 800-point k-mesh for the density of states): 5.2 min on 16 vCPUs (Intel Xeon).", "r²SCAN+SOC single point with band energies (15 atoms, 100 k-points, bands at 16 k-points): 3.6 min on 16 vCPUs (Intel Xeon).", "Together these used 21 vCPU-hours."]}}